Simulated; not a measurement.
{"formula": "LiY2Ir", "space_group": "Fm-3m", "property": "optical response and colour of a metal", "method": {"name": "r²SCAN", "program": "dft", "known_error": "In our tests on 21 metals, its reflectance near 633 nm missed the measured one by 4 percentage points in the median, but by 19 to 28 in copper, TiN and AuAl₂, and in an earlier test by 38 in VN."}, "notes": ["The spectrum is that of independent particles, without local fields or spin–orbit coupling. The free electrons' damping isn't calculated, but taken as 0.1 eV. The transitions between bands are smeared by 0.1 eV, and their lifetimes, which would smooth peaks and dips, are left out.", "A reflectance is a flat surface's at normal incidence, and the colour is that of its mirror reflection in daylight. They and ε are means over polarisations. The film is free-standing and has that mean ε, and the sunlight is AM1.5G. The sphere is far smaller than the wavelength, and a value for a range is a mean over photon energy. The dip is the lowest clear local minimum from 390 to 750 nm, and its place is only rough.", "The lowest plasmon is taken as the first energy at which ε₁ rises through zero with an ε₂ under 2, or under 5 if that zero is sharp. The strongest peak of energy loss can lie far higher. Over 8 eV ε₁ often grazes zero, so the plasmon can be many eV wide, and another zero could have counted. Its energy hasn't been tested against measurement."], "structure": {"cell": {"a": 6.95}, "sites": [["Li", "4a", 0, 0, 0], ["Y", "8c", 0.25, 0.25, 0.25], ["Ir", "4b", 0.5, 0.5, 0.5]], "relaxed_in": "r²SCAN", "starting_structure": "a calculated one from the Open Quantum Materials Database"}, "values": {"unscreened_plasma_energy_of_free_electrons_eV": 4.37, "lowest_plasmon_eV": 11.27, "interband_onset_eV": null, "reflectance_percent": {"450 nm": 32, "550 nm": 35, "633 nm": 43, "650 nm": 44}, "permittivity_at_633_nm": {"ε1": 0.11, "ε2": 11}, "dip_in_reflectance": {"wavelength_nm": 470, "reflectance_percent": 31}, "interband_ε2": {"0.5 eV": 27, "0.75 eV": 22, "1 eV": 19, "1.25 eV": 16, "1.5 eV": 13, "2 eV": 10, "3 eV": 10, "5 eV": 12}, "colour_CIELAB": {"L*": 67, "a*": 5, "b*": 5, "C*": 7}, "sunlight_absorbed_by_an_opaque_piece_percent": 51, "daylight_through_a_10_nm_film_percent": 45, "absorption_of_a_small_sphere_in_water_um2_per_um3": {"400 to 700 nm": 19, "700 to 1350 nm": 9.5}, "mean_interband_ε2_from_800_to_2500_nm": 19}, "ground_state": {"method": "r²SCAN", "program": "dft", "energy_above_hull_meV_per_atom": 0, "magnetic_order": "none"}, "notes_on_the_results": {"notes": ["The mean ε₁ first rises through zero at 1.80 eV, but with an ε₂ of 11 that is too damped to count as a plasmon. The lowest zero that is sharp, or has little loss, is the plasmon at 11.27 eV.", "Up to 8 eV, the mean ε₂ of the transitions between bands has a local peak of 14 at 4.2 eV. It is already over 1 at 0.3 eV, the lowest energy that is looked at, so no onset is given. A clear window, in which it stays under 1 just above the plasmon, is looked for only where the plasmon lies under 5 eV.", "Between 0.5 and 5 eV, a small sphere of it in water absorbs with its most prominent peak at 3.32 eV, where its cross-section for each volume is 27 μm² per μm³ and ε is 2.8 + 8.6i. By 5 eV that cross-section has risen further, to 44. The sphere's plasmon needs ε₁ near −3.5 and a small ε₂."]}, "run_times": {"this_property": ["r²SCAN single point with independent-particle optics (4 atoms, 9×9×9 k-mesh, 62 bands, k·p interpolation between the k-points): 24 s on 4 vCPUs (Intel Xeon)."]}}